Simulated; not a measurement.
{"formula": "Li5CrBr4Cl4", "space_group": "Cmmm", "property": "altermagnetism and spin splitting", "method": {"name": "r²SCAN+U (U = 1 eV on Cr)", "program": "dft", "known_error": "Its classing of a given order agreed with a second analysis for all 137 antiferromagnets in our tests, so it is as sure as the calculated order and structure."}, "notes": ["These values belong to the calculated collinear order, which may well not be the real one, and another order would have others.", "In the calculated order, spins are opposed in half of the Cr–Cr pairs at 6.50 Å and in all at 7.32 Å. The real crystal's pattern can be another.", "The remaining notes are on the crystal's structure and ground state.", "In our tests on five chlorides and bromides, the gap in r²SCAN with a U was up to 1.5 eV too narrow.", "r²SCAN+U can choose the wrong magnetic order, or give one to a crystal that really has none."], "values": {"is_altermagnet": false, "largest_spin_moment_within_a_sphere_μB": 2.82}, "structure": {"cell": {"a": 7.316, "b": 10.748, "c": 7.415}, "sites": [["Li", "2a", 0, 0, 0], ["Li", "8m", 0.25, 0.25, 0.2288], ["Cr", "2d", 0, 0, 0.5], ["Br", "8o", 0.2466, 0, 0.263], ["Cl", "4i", 0, 0.241, 0], ["Cl", "4j", 0, 0.2214, 0.5]], "relaxed_in": "r²SCAN+U (U = 1 eV on Cr)", "starting_structure": "a calculated one, made by putting other elements into a structure from the Materials Project or the Crystallography Open Database and relaxing it with the learned potential PET-OMat"}, "ground_state": {"method": "r²SCAN+U", "program": "dft", "energy_above_hull_meV_per_atom": 12, "magnetic_order": "antiferromagnetic"}, "notes_on_the_results": {"notes": ["It isn't an altermagnet, since a translation takes one spin's atoms to the other's, which makes the two spins' bands the same at every k-point. None of the orders that were searched is one."]}}